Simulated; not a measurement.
{"formula": "Fr3AuPo", "space_group": "P6_3/m", "property": "electric field gradients and quadrupole couplings", "method": {"name": "r²SCAN+rVV10", "program": "dft", "known_error": "These runs use's own PAW data, which differ from the ground state's."}, "notes": ["The gradients are for atoms at rest. Vzz is the tensor's principal value of largest size. A coupling is the size of eQVzz/h, for the isotope's tabulated quadrupole moment Q (Stone, IAEA, INDC(NDS)-0833, 2021).", "Spin–orbit coupling is left out, which can move the gradients at and beside Au and Po. In our tests it moved some heavy elements' by next to nothing, and Bi's in Bi₂Se₃ by over half.", "We haven't compared a gradient at Fr and Po with measurement, so the known error doesn't cover it.", "The remaining notes are on the crystal's structure and ground state.", "Nearly all the compounds of Fr and Po from which the hull is built are copies of like elements' compounds, so a missing competing phase is likelier than usual."], "caution": "Some of these results are doubtful; see the notes after them.", "structure": {"cell": {"a": 10.271, "c": 5.443}, "sites": [["Fr", "6h", 0.3704, 0.0753, 0.25], ["Au", "2a", 0, 0, 0.25], ["Po", "2c", "1/3", "2/3", 0.25]], "relaxed_in": "r²SCAN+rVV10", "starting_structure": "a guess, made by putting other elements into another crystal's structure, with its cell estimated from like compounds, by learned potentials and a fit to DFT's volumes"}, "values": {"sites": {"Fr": {"Vzz_1e21_V_per_m2": -12.9, "asymmetry": 0.24}, "Au": {"Vzz_1e21_V_per_m2": -49.1, "asymmetry": 0.0, "Vzz_axis": "along c (towards a neighbouring Au)", "isotope": "197Au", "quadrupole_coupling_size_MHz": 649, "highest_NQR_line_MHz": 324}, "Po": {"Vzz_1e21_V_per_m2": -9.88, "asymmetry": 0.0}}}, "ground_state": {"method": "r²SCAN+rVV10", "program": "dft", "energy_above_hull_meV_per_atom": 15, "magnetic_order": "none"}, "notes_on_the_results": {"notes": ["At Au, a coarser mesh of k-points changes the gradient by 6%.", "By Löwdin's projections in the DFT code, Au's d orbitals hold 9.86 electrons, and dxy + dx²−y² − (dxz + dyz)/2 − dz² is +0.08, with z along the axis of Vzz. These counts move charge from anions to cations, so they compare only between sites with like neighbours, and to about 0.03 electron. A positive imbalance makes Vzz more positive, but uneven p orbitals, which aren't counted, often outweigh it.", "The gradient at Au is less sure than the known error says. Those of linear gold(I) were 11 to 38% too small, and those of square-planar gold(III) up to 1.9 mm/s off, most of all where the measured one is near zero.", "At Fr and Po, a coarser mesh of k-points may change the gradient by up to a quarter, or by 0.04 × 10²¹ V/m² where it is small.", "The remaining notes are on the crystal's structure and ground state.", "The crystal's relaxation began in space group P2_1/m with 10 atoms in the primitive cell, and ended within 0.03 Å of the higher symmetry of space group P6_3/m.", "The ground state's bands, in r²SCAN+rVV10, touch or overlap only slightly, and that functional can close a real gap."]}, "run_times": {"this_property": ["r²SCAN+rVV10 single point with electric field gradients (10 atoms, 792 k-points): 76 s on 16 vCPUs (Intel Xeon).", "r²SCAN+rVV10 single point with electric field gradients on a coarser k-mesh as a check (10 atoms, 384 k-points): 47 s on 16 vCPUs (Intel Xeon).", "r²SCAN+rVV10 single point (10 atoms, 180 k-points): 74 s on 16 vCPUs (Intel Xeon).", "Together these used 53 vCPU-minutes."]}}